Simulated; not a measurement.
{"formula": "Ca3Lu4O9", "space_group": "R3", "property": "Seebeck coefficient against doping and temperature", "of": {"carriers": "electrons"}, "method": {"name": "Boltzmann equation at a constant relaxation time, on r²SCAN's bands with spin–orbit coupling", "program": "The DFT code and BoltzTraP2 26.3.1", "known_error": "In our only tests with gaps over 1 eV in r²SCAN, on three oxides and TiCoSb, whose gaps reach 2.2 eV, it fell short of all 14 measured coefficients, typically by a third. Our checks add no k-points between the lines that a note describes, so a value can occasionally be off by several times what they show, above all where many bands cross near an edge, as in a supercell."}, "notes": ["Each mass is that of one parabolic band with as many electrons and the same conductivity or Seebeck coefficient.", "The values without an axis are for grains of all orientations side by side.", "While one sign of carrier conducts, the coefficient depends on how the relaxation time changes with energy, and not on its length. The second set of values has scattering in proportion to the density of states, which in doped crystals missed measurements by more, nearly always falling short, and sometimes had the wrong sign.", "The highest power factor is sought among the dopings of 10¹⁷ to 10²¹ per cm³ that give the coefficient the carriers' own sign, and leave the Fermi level within 0.5 eV of the gap.", "Doping only moves the Fermi level in the static crystal's bands, which is crude at 10²¹ per cm³. Phonon drag and polarons are left out, and whether the crystal can be so doped or so heated isn't calculated.", "The remaining notes are on the crystal's structure and ground state.", "The gap in r²SCAN is typically 20 to 30% too narrow, by our tests."], "caution": "Some of these results are doubtful; see the notes after them.", "structure": {"cell": {"a": 5.705, "c": 24.493}, "sites": [["Ca", "3a", 0, 0, 0], ["Ca", "3a", 0, 0, 0.1749], ["Ca", "3a", 0, 0, 0.5614], ["Lu", "3a", 0, 0, 0.3054], ["Lu", "3a", 0, 0, 0.4308], ["Lu", "3a", 0, 0, 0.7431], ["Lu", "3a", 0, 0, 0.8702], ["O", "9b", 0.0246, 0.7167, 0.3701], ["O", "9b", 0.0585, 0.3444, 0.4793], ["O", "9b", 0.0575, 0.7159, 0.919]], "relaxed_in": "r²SCAN", "starting_structure": "a guess, made by putting other elements into another crystal's structure, and relaxing or resizing it with learned potentials"}, "values": {"net_doping_per_cm3": [1e+18, 1e+19, 1e+20, 1e+21], "seebeck_coefficient_microvolt_per_K": {"300 K": [-386, -197, -61, null], "600 K": [-477, -282, -113, null], "900 K": [-531, -335, -154, null]}, "seebeck_coefficient_with_scattering_by_density_of_states_microvolt_per_K": {"300 K": [-340, -156, -36, null], "600 K": [-427, -234, -73, null], "900 K": [-478, -282, -105, null]}, "seebeck_coefficient_by_axis_microvolt_per_K": {"a": {"300 K": [-386, -197, -60, null], "600 K": [-477, -282, -112, null], "900 K": [-530, -334, -153, null]}, "c": {"300 K": [-387, -198, -61, null], "600 K": [-478, -283, -114, null], "900 K": [-533, -336, -156, null]}}, "conductivity_over_relaxation_time_1e18_per_ohm_m_s": {"300 K": [0.063, 0.63, 5.8, null], "600 K": [0.06, 0.6, 5.6, null], "900 K": [0.057, 0.57, 5.3, null]}, "conductivity_over_relaxation_time_by_axis_1e18_per_ohm_m_s": {"a": {"300 K": [0.061, 0.6, 5.6, null], "600 K": [0.058, 0.57, 5.4, null], "900 K": [0.054, 0.54, 5.1, null]}, "c": {"300 K": [0.068, 0.67, 6.3, null], "600 K": [0.065, 0.65, 6.1, null], "900 K": [0.062, 0.62, 5.8, null]}}, "fermi_level_above_the_conduction_band_bottom_eV": {"300 K": [-0.05, 0.02, 0.17, null], "600 K": [-0.16, -0.03, 0.15, null], "900 K": [-0.29, -0.1, 0.13, null]}, "conductivity_mass_in_electron_masses": {"300 K": [0.45, 0.45, 0.49, null], "600 K": [0.47, 0.47, 0.5, null], "900 K": [0.49, 0.5, 0.53, null]}, "seebeck_mass_in_electron_masses": {"300 K": [0.43, 0.44, 0.45, null], "600 K": [0.44, 0.44, 0.45, null], "900 K": [0.45, 0.45, 0.46, null]}, "highest_power_factor_over_relaxation_time_1e10_W_per_m_K2_s": {"300 K": 2.7, "600 K": 7.3, "900 K": 13}, "doping_at_that_power_factor_per_cm3": {"300 K": 2e+19, "600 K": 7e+19, "900 K": 1e+20}, "seebeck_coefficient_at_that_power_factor_microvolt_per_K": {"300 K": -135, "600 K": -137, "900 K": -144}, "gap_of_these_bands_eV": 3.95}, "ground_state": {"method": "r²SCAN", "program": "dft", "energy_above_hull_meV_per_atom": 96, "magnetic_order": "none"}, "notes_on_the_results": {"notes": ["The bands have a gap of 3.95 eV, against a gap of 4.15 eV without spin–orbit coupling.", "Within 0.3 eV of their bottom, the conduction bands have minima at Γ (one valley).", "The sums count the calculated bands' states within 1.2 eV of the band edges, with BoltzTraP2's limit on the Fermi function's argument (fd._FD_XMAX) set to 60. For the second set, our script finds the mean squared velocity at each energy in bins of 0.005 meV, on up to eight randomly shifted k-meshes.", "BoltzTraP2 interpolated the bands from 297 k-points that symmetry leaves distinct, and misses further points near the edges by about 1 meV. The crystal's lattice planes lie up to 8.2 Å apart, so each k-point near a band edge was put on a line of 16 across the zone, at right angles to those planes. As a check, the sums were repeated with lines of half as many, and with a Fourier series that is smoother from one line to the next, each time with other random shifts. That changes the given tables of Seebeck coefficients and conductivities by 1% or less, with a coefficient's size taken as at least 86 μV/K and at most 500.", "A null Seebeck coefficient at one doping is where the Fermi level would lie over 0.5 eV beyond the gap, which wasn't calculated."]}, "run_times": {"this_property": ["r²SCAN+SOC single point with band energies, 3 runs (16 atoms, 49 k-points): from 18 s (bands at 28 k-points) to 49 s (bands at 48 k-points) on 16 vCPUs, summing to 1.8 min.", "r²SCAN+SOC single point with band energies (16 atoms, 49 k-points, bands at 212 k-points): 6.1 min on 16 vCPUs (Intel Xeon).", "BoltzTraP2, band interpolation and Boltzmann transport, 3 runs (16 atoms, 42 bands): from 60 s (297 irreducible k-points) to 77 s (201 irreducible k-points) on 4 vCPUs (AMD EPYC), summing to 3.4 min.", "BoltzTraP2, band interpolation and search for valleys (16 atoms, 42 bands, 91 irreducible k-points): 2 s on 4 vCPUs (AMD EPYC).", "Together these used 2.3 vCPU-hours."]}}